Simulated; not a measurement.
{"formula": "BaPdTeO6", "space_group": "P312", "property": "point defect", "of": {"defect": "Te vacancy"}, "method": {"name": "r²SCAN supercell at one k-point, searched from several starting structures in PBEsol, corrected for its size, and set against HSE06's band edges", "program": "VASP 6.6.1, with our DFT code for the band edges and the permittivity, and pydefect 0.10.1 for the correction"}, "notes": ["Charges from +4 to −6 were calculated, in a supercell of 72 atoms whose images lie 10.4 Å apart. There, at one mean-value k-point, away from Γ, VASP relaxed 88 defect structures with PBEsol, and then, with r²SCAN, the best at each charge that the defect held. A relaxation stops, often at its first step in the second functional, once it is predicted to gain under 4 meV more in the first or 8 meV in the second, and that gain is counted. One that runs out of steps may have up to 50 meV left. The size correction (after Kumagai and Oba) uses a static permittivity of 7.7 to 11.4 by axis.", "The band edges are HSE06's, by our DFT code, 3.3 eV apart. Aligned by the mean electrostatic potential, HSE06's valence-band top lies 0.96 eV below r²SCAN's, and its conduction-band bottom 0.40 eV above r²SCAN's, whose gap is 1.97 eV with the supercell's settings. These values leave out spin–orbit coupling, which narrows the ground state's gap by 0.05 eV. Unless it is said below, a deep level stays put while those edges move, so its depth changes by that edge's shift.", "Each charge's spin was chosen at a k-point that splits degenerate levels, and in PBEsol unless another came close there, so a higher one may be the true one. Only the nearest neighbours are listed, so longer bonds may be left out.", "The remaining notes are on the crystal's structure and ground state.", "In our tests on compounds of Rh, Ir, Pd, Pt or Au with oxygen or a halogen, the gap in r²SCAN was typically 30 to 50% narrower than HSE06's, which may itself be too wide."], "caution": "Some of these results are doubtful; see the notes after them.", "values": {"stable_charges": null, "transition_levels": null, "formation_energy_with_fermi_level_at_valence_band_top_eV": null, "formation_energy_with_fermi_level_in_mid_gap_eV": null}, "structure": {"cell": {"a": 5.22, "c": 5.841}, "sites": [["Ba", "1a", 0, 0, 0], ["Pd", "1d", "1/3", "2/3", 0.5], ["Te", "1f", "2/3", "1/3", 0.5], ["O", "6l", 0.3798, 0.0095, 0.6873]], "relaxed_in": "r²SCAN", "starting_structure": "a calculated one from the Alexandria database"}, "ground_state": {"method": "r²SCAN", "program": "our DFT code", "energy_above_hull_meV_per_atom": 0, "magnetic_order": "none"}, "notes_on_the_results": {"notes": ["The defect's levels aren't settled, since at a charge of −6 a run didn't finish or didn't settle.", "The study goes on without counting those runs of the defect, so none of the numbers below is settled. That leaves no calculated state at a charge of −6, though one there may be stable. It may lie far lower, so any formation energy below may be far too high, and any charge beyond those that were calculated is a guess. As the Fermi level rises through the gap, the defect's charge goes from +3 to +1, then 0, then −1, then −3. (+3/+1) lies 0.57 eV above the valence-band top and 2.74 eV below the conduction-band bottom. It takes more than one electron at once (negative U), and there the charge +2 lies 0.16 eV higher. (+1/0) lies 1.86 eV above the valence-band top and 1.45 eV below the conduction-band bottom. (0/−1) lies 2.08 eV above the valence-band top and 1.24 eV below the conduction-band bottom. (−1/−3) lies 2.71 eV above the valence-band top and 0.61 eV below the conduction-band bottom. It takes more than one electron at once (negative U), and there the charge −2 lies 0.21 eV higher.", "At a charge of −3, with one unpaired electron and 62% of the atoms' spin on one Pd, one O atom nearby moves 1.9 Å, into the empty site, and then has 2 O at 1.39 to 1.48 Å, while 2 other O atoms move 1.0 to 1.7 Å, and 5 atoms have between them formed 3 O–O bonds of 1.39 to 1.48 Å. At a charge of −1, with one unpaired electron and 78% of the atoms' spin on one Pd and one O, one O atom nearby moves 1.8 Å, into the empty site, and then has 2 O at 1.39 to 1.45 Å, while 2 other O atoms move 0.9 to 1.6 Å, and 5 atoms have between them formed 3 O–O bonds of 1.39 to 1.45 Å. At a charge of 0, with four unpaired electrons and 70% of the atoms' spin on three O and two Pd, one O atom nearby moves 1.8 Å, and then has 2 O at 1.43 Å, while one other O atom moves 1.0 Å, and 5 atoms have between them formed 3 O–O bonds of 1.33 to 1.44 Å. At a charge of +1, with three unpaired electrons and 67% of the atoms' spin on three O and one Pd, one O atom nearby moves 1.7 Å, and then has 2 O at 1.41 to 1.46 Å, while one other O atom moves 0.9 Å, and 5 atoms have between them formed 3 O–O bonds of 1.36 to 1.46 Å. At a charge of +3, with one unpaired electron and 72% of the atoms' spin on four O, one O atom nearby moves 2.4 Å, into the empty site, and then has 2 O at 1.38 Å, and 5 atoms have between them formed 3 O–O bonds of 1.30 to 1.38 Å.", "Formation energy, not settled: 7.68 eV with the Fermi level in mid-gap (4.87 eV at the valence-band top and 5.42 eV at the conduction-band bottom), with a chemical potential, counted from the element at 0 K, of −2.65 eV for Te, in equilibrium with solid BaTeO₄ from the Materials Project, solid PdO from the Materials Project and solid Ba₃Te₂O₉ from the Materials Project. By these energies the crystal can't form from O₂ at 1000 K and 1 bar (−1.10 eV for O), so the growth that needs the least of that gas is taken, whether or not it is the best. Under the conditions that favour it least, it costs 0.70 eV more.", "At a charge of 0 the defect can capture a hole from the valence-band top, which frees 1.86 eV. Its luminescence isn't settled, since its levels aren't, so these numbers are only for information. The atoms then move, by 4.0 amu^½ Å in mass-weighted distance, and give 0.63 eV to phonons, so the emission peaks at 1.23 eV. Of that relaxation, 0.24 eV is the correction for the cell's size, mostly for the ions' polarisation beyond it. The motion and its forces are only those within the cell. By the forces that set off that motion, the phonons' mean energy is 54 meV, and so the Huang–Rhys factor is 12. That makes the band 0.44 eV wide at half its height in the cold, and 0.49 eV at 300 K. The two states' parabolas cross 0.60 eV up, which is the classical barrier to capture without light. Any error in HSE06's gap passes into these energies.", "At a charge of −4 or above, the vacancy's holes can bond the anions around it in many ways. So further starting structures brought those anions together, or moved one towards the empty site. The most promising new structures, if any, were also relaxed in r²SCAN, and count where it finds them clearly lower. A still lower one isn't ruled out. The spin isn't settled, since with one unpaired electron the charge of +1 lies only about 0.01 eV higher than with three."], "on_the_method": {"known_error": "This sort of defect wasn't checked systematically, but donors' levels deeper than 0.1 eV were 0.4 eV from measured ones on average, and anion vacancies' 0.6 eV; formation energies were 0.5 eV off for Schottky and Frenkel pairs, nearly all in halides, and a like calculation of neutral oxygen vacancies was 0.8 eV off."}}, "run_times": {"this_property": ["Our DFT code, r²SCAN single point (9 atoms, 81 k-points): 12 s on 4 vCPUs (Intel Xeon).", "Our DFT code, HSE06 single point with band energies (9 atoms, 81 k-points, bands at 1 k-point): 19 s on 16 vCPUs (AMD EPYC).", "Our DFT code, r²SCAN single point with band energies (9 atoms, 180 k-points, bands at 4 k-points): 16 s on 4 vCPUs (Intel Xeon).", "Our DFT code, r²SCAN DFPT Γ-point phonons, permittivity and Born charges with their ground state (9 atoms, 5×5×5 k-mesh, further k-points of its own for the field's response): 25 s on 16 vCPUs (AMD EPYC).", "pydefect, finite-size charge corrections, 98 runs: 1 to 3 s each on 4 vCPUs, summing to 3.7 min.", "Its runs, timed or not, include those on the perfect crystal, and any on an element, but not those behind its hull of competing phases."]}}